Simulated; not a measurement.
{"formula": "Ti3O5", "space_group": "C2/c", "property": "a calculation that gave no result", "of": {"calculation": "magnetocrystalline anisotropy", "settings": {"functional": "r2SCAN", "self-consistent": false}}, "method": {"name": "magnetocrystalline anisotropy, for the crystal as relaxed in r²SCAN+U (U = 1.4 eV on Ti)", "program": "dft"}, "notes": ["The remaining notes are on the crystal's structure and ground state.", "r²SCAN+U can choose the wrong magnetic order, or give one to a crystal that really has none.", "A U can give moments to a compound with one d electron that really has none, as it does the metal SrVO₃, and VO₂, whose ions really pair."], "caution": "The crystal's structure or ground state is in some doubt; see the notes after the results.", "structure": {"cell": {"a": 10.406, "b": 5.056, "c": 7.191, "beta": 112.79}, "sites": [["Ti", "4a", 0, 0, 0], ["Ti", "8f", 0.1324, 0.4899, 0.227], ["O", "4e", 0, 0.1877, 0.25], ["O", "8f", 0.0744, 0.3348, 0.942], ["O", "8f", 0.1849, 0.147, 0.6538]], "relaxed_in": "r²SCAN+U (U = 1.4 eV on Ti)", "starting_structure": "a measured one from the Crystallography Open Database"}, "ground_state": {"method": "r²SCAN+U", "program": "dft", "energy_above_hull_meV_per_atom": 5, "magnetic_order": "ferromagnetic", "kind_of_order_is_decided_in_this_method": false}, "notes_on_the_results": {"notes": ["The anisotropy is not settled, since r²SCAN loses the gap that the crystal has in its ground state. The finest k-mesh has 240 points, with a smearing of 0.1 eV.", "The remaining notes are on the crystal's structure and ground state.", "The crystal lies 5 meV per atom above another structure of this formula, one from the Materials Project in space group C2/m.", "The magnetic order is undecided, since the lowest states are too close to rank with confidence."]}, "run_times": {"this_calculation": ["r²SCAN single point with force-theorem magnetic anisotropy, stopped by an error (16 atoms, 240 k-points, spin-polarised): 35 s on 16 vCPUs (AMD EPYC).", "r²SCAN single point (16 atoms, 240 k-points, spin-polarised): 27 s on 16 vCPUs (AMD EPYC).", "pymatgen, Ewald sums of magnetic dipoles: 1 s on 4 vCPUs (AMD EPYC).", "Together these used 17 vCPU-minutes."]}}